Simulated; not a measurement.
{"formula": "K2Hg2PtCl8", "space_group": "C2/m", "property": "Bader charges", "method": {"name": "r²SCAN+rVV10, with Bader's analysis of the density", "program": "our DFT code", "known_error": "In our tests on over 100 crystals, our DFT code's and VASP's mean charges of an element differed by 0.01 e in the median, and by about 0.3 e at most, in perchlorates, where our DFT code's match a calculation with all the electrons."}, "notes": ["Sites are numbered by element in the order of the structure's list, and are given only where an element's atoms differ by 0.05 e or more.", "A Bader charge is not an oxidation state: in a salt it's usually smaller, and in an alloy it also counts how the atoms share the space.", "Our own script averages the atoms' charges, and gives any maximum of the density on a bond between two like atoms of a non-metal or metalloid to those atoms.", "The values leave out spin–orbit coupling.", "The remaining notes are on the crystal's structure and ground state.", "In our tests on compounds of Rh, Ir, Pd, Pt or Au with oxygen or a halogen, the gap in r²SCAN+rVV10 was typically 30 to 50% narrower than HSE06's, which may itself be too wide.", "With spin–orbit coupling a gap in r²SCAN+rVV10 is usually too narrow, so it needn't be nearer the real one than the gap without."], "caution": "The crystal's structure or ground state is in some doubt; see the notes after the results.", "values": {"mean_charges_e": {"K": 0.88, "Hg": 0.9, "Pt": 0.58, "Cl": -0.52}, "charges_of_unlike_sites_e": {"Cl1": -0.48, "Cl2": -0.5, "Cl3": -0.54}, "mean_basin_volumes_Å3": {"K": 21.1, "Hg": 22.0, "Pt": 21.3, "Cl": 28.6}}, "structure": {"cell": {"a": 11.159, "b": 6.585, "c": 9.638, "beta": 108.18}, "sites": [["K", "4i", 0.3967, 0, 0.1678], ["Hg", "4i", 0.1334, 0, 0.4032], ["Pt", "2a", 0, 0, 0], ["Cl", "4i", 0.0878, 0, 0.6911], ["Cl", "4i", 0.3539, 0, 0.5003], ["Cl", "8j", 0.1359, 0.244, 0.1331]], "relaxed_in": "r²SCAN+rVV10", "starting_structure": "a calculated one, made by putting other elements into a structure from the Materials Project or the Crystallography Open Database and relaxing it with the learned potential PET-OMat"}, "ground_state": {"method": "r²SCAN+rVV10", "program": "our DFT code", "energy_above_hull_meV_per_atom": 12, "magnetic_order": "none"}, "notes_on_the_results": {"notes": ["The remaining notes are on the crystal's structure and ground state.", "The crystal's strongest bonds, judged by their lengths, formed layers before its relaxation, and now form a three-dimensional network."]}, "run_times": {"this_property": ["Our DFT code, r²SCAN+rVV10 single point with Bader charges (13 atoms, 120 k-points): 13 s on 16 vCPUs (Intel Xeon)."]}}